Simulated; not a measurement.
{"formula": "Ag2Te3", "space_group": "R-3m", "property": "electric field gradients and quadrupole couplings", "method": {"name": "r²SCAN+rVV10", "program": "dft", "known_error": "In our tests on 74 crystals, 83 quadrupole couplings of various elements lay typically 10% from the measured ones, and within 25% four times in five, though small ones can be far off."}, "notes": ["Spin–orbit coupling is left out, which can move the gradients at and beside Te. In our tests it moved some heavy elements' by next to nothing, and Bi's in Bi₂Se₃ by over half."], "caution": "Some of these results are doubtful; see the notes after them.", "values": {"sites": null}, "structure": {"cell": {"a": 4.167, "c": 25.335}, "sites": [["Ag", "6c", 0, 0, 0.3982], ["Te", "3a", 0, 0, 0], ["Te", "6c", 0, 0, 0.2076]], "relaxed_in": "r²SCAN+rVV10", "starting_structure": "a calculated one from the Alexandria database"}, "ground_state": {"method": "r²SCAN+rVV10", "program": "dft", "energy_above_hull_meV_per_atom": 59, "magnetic_order": "none"}, "notes_on_the_results": {"notes": ["The gradients are for atoms at rest. Vzz is the tensor's principal value of largest size, in 10²¹ V/m², and η its asymmetry. A site's number counts its element's sites in the structure's order. None is given as a value, since a gradient at Ag didn't settle.", "The gradient at Ag didn't settle, since its Vzz of about +0.47 changes by 0.13 on a coarser mesh of k-points.", "Vzz at other sites: Te1 +8.49, Te2 +12.0.", "At another element's site that isn't called unsure, a coarser mesh of k-points may change the gradient by up to a quarter, or by 0.04 × 10²¹ V/m² where it is small."]}, "run_times": {"this_property": ["r²SCAN+rVV10 single point with electric field gradients (5 atoms, 3,200 k-points): 12 s on 16 vCPUs (AMD EPYC).", "r²SCAN+rVV10 single point with electric field gradients (5 atoms, 1,350 k-points): 12 s on 4 vCPUs (AMD EPYC).", "Together these used 4.0 vCPU-minutes."]}}